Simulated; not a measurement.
{"formula": "Zn4OF6", "space_group": "P4_2/nmc", "property": "Seebeck coefficient against doping and temperature", "of": {"carriers": "holes"}, "method": {"name": "Boltzmann equation at a constant relaxation time, on r²SCAN's bands with spin–orbit coupling", "program": "The DFT code and BoltzTraP2 26.3.1", "known_error": "In our only tests with gaps over 1 eV in r²SCAN, on three oxides and TiCoSb, whose gaps reach 2.2 eV, it fell short of all 14 measured coefficients, typically by a third."}, "notes": ["BoltzTraP2 interpolated the bands from 97 k-points that symmetry leaves distinct, and misses further points near the edges by about 1 meV.", "Each mass is that of one parabolic band with as many holes and the same conductivity or Seebeck coefficient.", "The values without an axis are for grains of all orientations side by side.", "While one sign of carrier conducts, the coefficient depends on how the relaxation time changes with energy, and not on its length. The second set of values has scattering in proportion to the density of states, which in doped crystals missed measurements by more, nearly always falling short, and sometimes had the wrong sign.", "Doping only moves the Fermi level in the static crystal's bands, which is crude at 10²¹ per cm³. Phonon drag and polarons are left out, and whether the crystal can be so doped or so heated isn't calculated.", "The remaining notes are on the crystal's structure and ground state.", "The gap of a halide in r²SCAN is typically 25 to 35% too narrow, by our tests."], "caution": "Some of these results are doubtful; see the notes after them.", "values": {"net_doping_per_cm3": [1e+18, 1e+19, 1e+20, 1e+21], "seebeck_coefficient_microvolt_per_K": {"300 K": [761, 563, 366, 184], "600 K": [837, 639, 441, 244], "900 K": [872, 673, 475, 277]}, "seebeck_coefficient_with_scattering_by_density_of_states_microvolt_per_K": {"300 K": [682, 484, 288, 112], "600 K": [788, 590, 392, 202], "900 K": [842, 644, 446, 251]}, "seebeck_coefficient_by_axis_microvolt_per_K": {"a": {"300 K": [776, 578, 381, 195], "600 K": [846, 648, 450, 252], "900 K": [879, 681, 482, 284]}, "c": {"300 K": [731, 533, 337, 156], "600 K": [813, 614, 416, 220], "900 K": [847, 648, 450, 252]}}, "conductivity_over_relaxation_time_1e18_per_ohm_m_s": {"300 K": [0.0062, 0.062, 0.61, 5.5], "600 K": [0.0041, 0.041, 0.41, 3.8], "900 K": [0.0031, 0.031, 0.31, 3.0]}, "conductivity_over_relaxation_time_by_axis_1e18_per_ohm_m_s": {"a": {"300 K": [0.0062, 0.062, 0.62, 5.8], "600 K": [0.0045, 0.045, 0.45, 4.3], "900 K": [0.0036, 0.036, 0.35, 3.4]}, "c": {"300 K": [0.0062, 0.062, 0.6, 4.9], "600 K": [0.0033, 0.033, 0.32, 2.9], "900 K": [0.0022, 0.022, 0.22, 2.1]}}, "fermi_level_below_the_valence_band_top_eV": {"300 K": [-0.17, -0.11, -0.05, 0.02], "600 K": [-0.4, -0.28, -0.16, -0.03], "900 K": [-0.65, -0.47, -0.29, -0.1]}, "conductivity_mass_in_electron_masses": {"300 K": [4.5, 4.5, 4.6, 5.1], "600 K": [6.9, 6.9, 6.9, 7.3], "900 K": [9.1, 9.1, 9.1, 9.5]}, "seebeck_mass_in_electron_masses": {"300 K": [7.9, 7.9, 8.0, 8.3], "600 K": [7.2, 7.2, 7.1, 7.0], "900 K": [6.2, 6.2, 6.2, 6.1]}, "highest_power_factor_over_relaxation_time_1e10_W_per_m_K2_s": {"300 K": 19, "600 K": 23, "900 K": 23}, "doping_at_that_power_factor_per_cm3": {"300 K": 1e+21, "600 K": 1e+21, "900 K": 1e+21}, "seebeck_coefficient_at_that_power_factor_microvolt_per_K": {"300 K": 184, "600 K": 244, "900 K": 277}, "gap_of_these_bands_eV": 3.56}, "structure": {"origin_choice": 2, "cell": {"a": 6.864, "c": 5.067}, "sites": [["Zn", "8g", 0.25, 0.5067, 0.0523], ["O", "2a", 0.75, 0.25, 0.75], ["F", "4d", 0.25, 0.25, 0.3989], ["F", "8f", 0.5427, 0.4573, 0.25]], "relaxed_in": "r²SCAN", "starting_structure": "a guess, made by putting other elements into another crystal's structure, and relaxing or resizing it with learned potentials"}, "ground_state": {"method": "r²SCAN", "program": "dft", "energy_above_hull_meV_per_atom": 41, "magnetic_order": "none"}, "notes_on_the_results": {"notes": ["The bands have a gap of 3.56 eV, against a gap of 3.56 eV without spin–orbit coupling.", "Within 0.3 eV of their top, the valence bands have maxima at M (one valley, shared by 2 bands), at Z (one valley, 0.07 eV lower), at R (2 valleys, 0.12 eV lower), at a point near k = (0.32, 0, 0.5) (4 valleys, 0.20 eV lower) and further off at other points. Here k is in the reciprocal axes of the conventional cell. Valleys with a barrier of under 15 meV between them count as one.", "The highest power factor is sought among the dopings of 10¹⁷ to 10²¹ per cm³ that give the coefficient the carriers' own sign, and leave the Fermi level within 0.5 eV of the gap. At 300, 600 and 900 K it is still rising at one of those limits.", "The remaining notes are on the crystal's structure and ground state.", "Learned potentials relaxed some other structures of this formula and put them higher, and DFT didn't calculate them, so one may still be lower."]}, "run_times": {"this_property": ["r²SCAN+SOC single point with band energies, 3 runs (22 atoms, 48 k-points): from 23 s (bands at 19 k-points) to 60 s (bands at 87 k-points) on 16 vCPUs (Intel Xeon), summing to 1.8 min.", "BoltzTraP2, band interpolation and Boltzmann transport (22 atoms, 11 bands, 97 irreducible k-points): 5 s on 4 vCPUs (AMD EPYC).", "BoltzTraP2, band interpolation and search for valleys (22 atoms, 11 bands, 97 irreducible k-points): 2 s on 4 vCPUs (AMD EPYC).", "Together these used 30 vCPU-minutes."]}}